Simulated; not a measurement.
{"formula": "CdTe", "space_group": "P6_3mc", "property": "quasiparticle band gap", "method": {"name": "G₀W₀ from r²SCAN, without phonons or spin–orbit coupling, but for the values that name the coupling", "program": "dft", "known_error": "In our tests on 16 semiconductors with heavy atoms, none an oxide, G₀W₀ from r²SCAN missed the measured band gap by 0.2 eV on average without spin–orbit coupling, and by 0.13 with it."}, "notes": ["For the gap with spin–orbit coupling, each band edge is moved as the coupling moves it in r²SCAN.", "The DFT code gives the quasiparticle levels, and our own scripts extrapolate them in plane waves and k-points and interpolate them onto a denser mesh of k-points."], "structure": {"cell": {"a": 4.605, "c": 7.55}, "sites": [["Cd", "2b", "1/3", "2/3", 0], ["Te", "2b", "1/3", "2/3", 0.3742]], "relaxed_in": "r²SCAN+rVV10", "starting_structure": "a calculated one from the Materials Project"}, "values": {"band_gap_eV": 1.86, "gap_type": "direct", "valence_top_at": "Γ", "conduction_bottom_at": "Γ", "least_direct_gap_eV": 1.86, "numerical_error_eV": 0.06, "quasiparticle_weight_at_valence_top": 0.77, "quasiparticle_weight_at_conduction_bottom": 0.8, "gap_between_the_same_states_in_r²SCAN_eV": 1.27, "gap_between_the_same_states_with_bare_exchange_eV": 6.6, "band_gap_with_spin_orbit_eV": 1.59, "least_direct_gap_with_spin_orbit_eV": 1.59}, "measured": ["Measured on CdTe (P63mc): band gap 1.47 eV (film, UV-Vis absorption).", "Measured on CdTe (wurtzite, P63mc): band gap 1.53 eV (nanostructure, micro-photoluminescence)."], "ground_state": {"method": "r²SCAN+rVV10", "program": "dft", "energy_above_hull_meV_per_atom": 0, "band_gap_eV": 1.23, "band_gap_with_spin_orbit_eV": 0.97, "magnetic_order": "none"}, "notes_on_the_results": {"notes": ["G₀W₀ starts from r²SCAN without rVV10, whose gap on this structure is 1.27 eV.", "On 100 k-points, with the screening and the empty bands cut off at 100 eV, G₀W₀'s gap is an unconverged 1.74 eV. Extrapolating the mesh, from 64 and 100 points, changes that by +0.03 eV. Extrapolating the basis, by runs with harder PAW files and cutoffs of up to 400 eV on a coarser mesh, and by a remainder that is fitted to higher cutoffs in small cells, changes it by +0.08 eV. The numerical error is about ±0.06 eV, mostly from the basis."]}, "run_times": {"this_property": ["G₀W₀@r²SCAN quasiparticle energies with their ground state, 5 runs (4 atoms): from 7 s (4 k-points, 351 bands, 100 eV screening cutoff) to 56 s (100 k-points, 351 bands, 100 eV screening cutoff) on 4 vCPUs (AMD EPYC), summing to 2.3 min.", "G₀W₀@r²SCAN quasiparticle energies with their ground state (4 atoms, 4 k-points, 2,554 bands, 400 eV screening cutoff): 27 s on 16 vCPUs (AMD EPYC).", "r²SCAN+rVV10 single point with band energies (4 atoms, 75 k-points, bands at 20 k-points): 8 s on 4 vCPUs (AMD EPYC).", "r²SCAN single point, 2 runs (4 atoms): 6 s (75 k-points) and 7 s (320 k-points) on 4 vCPUs (AMD EPYC).", "r²SCAN single point with band energies, 2 runs (4 atoms, 75 k-points): 6 s (bands at 3 k-points) and 10 s (bands at 60 k-points) on 4 vCPUs (AMD EPYC).", "r²SCAN+SOC single point with band energies (4 atoms, 75 k-points, with a search for the band edges over many further k-points): 9 s on 16 vCPUs (AMD EPYC).", "Together these used 21 vCPU-minutes."]}}